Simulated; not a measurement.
{"material": "Fe₃Si on diamond(001)", "family": "contacts to diamond", "design": {"semiconductor": "diamond", "face": "(001)", "contact": "Fe3Si", "termination": null}, "name": "Fe₃Si on diamond(001)", "semiconductor": "diamond", "semiconductor_face": "(001)", "contact": "Fe3Si", "contact_structure": "D0₃", "contact_space_group": "Fm-3m", "spin": "collinear, started from parallel moments", "terminating_element": null, "segregated_element": null, "method": "Periodic cells of alternating semiconductor and contact, each with two interfaces and its own orientation of the contact, which takes the strain. The learned potential PET-MAD chose each cell's endings and arrangement. Our DFT code then relaxed all but the semiconductor's middle in r²SCAN (PAW, 480 eV). That build's own runs of the bulk crystals set its energies and levels against tables of the crystals' lattices, energies of formation and HSE06 band edges. Those tables and the comparison with measurements were made beforehand, with older builds of our DFT code. A barrier joins r²SCAN's Fermi level to the bulk's HSE06 band edges through the electrostatic potential in that middle, with spin–orbit coupling in the valence edge. It and the interface energy are means of the cell's two interfaces. The interface energy is against the bulk semiconductor and the strained contact, whose strain energy is r²SCAN's, at the chemical potentials given, which are in the middle of any range that is left free, and against the pure element for any added atoms. What any stress in that crystal adds to their difference is taken out. The comparison with measurements doesn't test that strain energy. The interface energy with no reservoir has each cell at the potentials that favour it least, of those that the two crystals allow. A relaxation has settled once its forces are under 0.12 eV/Å and the next step promises under 0.03 eV, or once they are under 0.35 eV/Å and two steps have gained under 0.03 eV.", "check_against_measurements": {"summary": "This method failed its comparison with measurements on such contacts. Against published hole barriers of 38 contacts on bare or terminated diamond, it was 0.62 eV off (root mean square), and 0.31 eV too high on average. The difference between two contacts or terminations was 0.66 eV off, which ties with the 0.67 eV of predicting none. Compounds and interface energies are unchecked. That comparison came before terminated faces were made to keep their order, and a rerun of most of those cases was no better. The calculated gap is 5.30 eV, against a measured 5.47 (as quoted by Baumann and Nemanich, Journal of Applied Physics 83, 2072, 1998). So these values are this method's, and aren't known to be a real contact's.", "properties": {}}, "notes": ["with one cell, the barrier is that of the arrangement found, and another search could give a different one", "every interface is clean and at 0 K; the search lets the outer 3 to 4 Å of each crystal mix, which for a reactive metal can take up most or all of the contact, as that may be only 11 Å thick", "the search is short and can miss the lowest arrangement, and the barriers have no image lowering or band bending", "the k-mesh is shifted to leave out the zone's centre, so states at a band's very edge aren't sampled; a negative barrier means that the Fermi level lies in the band, and its size is rough", "VASP supplied the band edges' small steps from the k-mesh to the true extrema, and the spin–orbit shift"], "electron_barrier_eV": 4.15, "hole_barrier_eV": 1.15, "hse06_band_gap_eV": 5.3, "interface_energy_J_per_m2": 4.63, "interface_energy_with_no_reservoir_J_per_m2": 4.73, "values_are": "means over the cells", "cells_without_a_result": 0, "barrier_standard_error_eV": 0.14, "barrier_standard_error_is": "from the 0.14 eV by which such a contact's cells usually scatter", "chemical_potentials_against_the_elements_eV": {"C": 0.0, "Fe": -0.14, "Si": -0.41}, "cells": [{"contact_face": "(100)", "contact_strains_percent": [0.1, 0.1], "area_angstrom2": 31.7, "formula": "C94Fe33Si10", "electron_barrier_eV": 4.15, "hole_barrier_eV": 1.15, "interface_energy_J_per_m2": 4.63, "rough_electron_barriers_at_the_semiconductors_upper_and_lower_faces_from_the_field_in_its_middle_eV": [4.08, 4.22], "k_mesh": [6, 6, 1], "largest_force_eV_per_angstrom": 0.274, "relaxation_settled": true, "thickest_mixed_layer_angstrom": 0.0, "contact_atoms": 43, "contact_atoms_over_3.6_angstrom_from_the_semiconductors": 29, "structure_from_the_learned_potential": {"lattice_angstrom": [[2.518, 5.035, 0.0], [-5.035, 2.518, 0.0], [0.398, -2.913, 31.548]], "species": ["Fe", "Fe", "Fe", "Fe", "Fe", "Si", "Si", "Fe", "Fe", "Fe", "Fe", "Fe", "C", "C", "C", "C", "C", "C", "C", "C", "C", "C", "C", "C", "C", "C", "C", "C", "C", "C", "C", "C", "C", "C", "C", "C", "C", "C", "C", "C", "C", "C", "C", "C", "C", "C", "C", "C", "C", "C", "C", "C", "C", "C", "C", "C", "C", "C", "C", "C", "C", "C", "C", "C", "C", "C", "C", "C", "C", "C", "C", "C", "C", "C", "C", "C", "C", "C", "C", "C", "C", "C", "C", "C", "C", "C", "C", "C", "C", "C", "C", "C", "C", "C", "C", "C", "C", "C", "C", "C", "C", "C", "C", "C", "C", "C", "Fe", "Fe", "Fe", "Fe", "Si", "Si", "Fe", "Fe", "Fe", "Fe", "Fe", "Si", "Si", "Fe", "Fe", "Fe", "Fe", "Fe", "Fe", "Si", "Si", "Fe", "Fe", "Fe", "Fe", "Fe", "Fe", "Si", "Si", "Fe", "Fe"], "cartesian_positions_angstrom": [[-4.498, 2.587, -12.452], [-3.214, 5.138, -12.405], [-1.99, 1.342, -12.363], [-0.64, 3.902, -12.354], [-2.593, 3.218, -11.032], [-0.089, 1.973, -11.066], [-1.348, 5.74, -11.008], [1.297, 4.55, -10.986], [-4.229, 2.666, -9.797], [-3.377, 5.136, -9.752], [-1.725, 1.386, -9.558], [-0.825, 3.946, -9.534], [1.069, 4.371, -9.154], [-1.25, 2.609, -8.006], [1.226, 5.122, -7.966], [-1.216, 4.788, -7.95], [-3.8, 2.975, -7.944], [-3.768, 4.574, -7.936], [-2.494, 4.969, -7.157], [0.006, 2.47, -7.136], [-2.528, 2.591, -7.144], [-0.016, 0.08, -7.134], [-0.004, 5.053, -7.111], [-2.502, 6.3, -6.285], [-2.546, 1.283, -6.245], [0.03, 3.759, -6.23], [-0.044, 1.275, -6.177], [-2.487, 3.773, -6.172], [-1.268, 6.308, -5.358], [1.272, 3.778, -5.357], [-1.281, 1.266, -5.325], [-1.242, 3.77, -5.323], [-3.777, 3.786, -5.322], [1.26, 5.037, -4.447], [-1.249, 5.04, -4.456], [-3.771, 5.041, -4.451], [-3.782, 2.522, -4.452], [-1.27, 2.526, -4.439], [-0.0, 5.036, -3.561], [-2.518, 2.518, -3.561], [-2.518, 5.036, -3.561], [0.0, 0.0, -3.561], [-0.0, 2.518, -3.561], [-0.0, 6.294, -2.67], [-2.518, 3.777, -2.67], [-2.518, 6.294, -2.67], [-0.0, 1.259, -2.67], [-0.0, 3.777, -2.67], [1.259, 3.777, -1.78], [-1.259, 1.259, -1.78], [-1.259, 3.777, -1.78], [-1.259, 6.294, -1.78], [-3.777, 3.777, -1.78], [1.259, 5.036, -0.89], [-1.259, 2.518, -0.89], [-1.259, 5.036, -0.89], [-3.777, 2.518, -0.89], [1.259, 2.518, -0.89], [-2.518, 5.036, 0.0], [0.0, 0.0, 0.0], [-0.0, 2.518, 0.0], [-0.0, 5.036, 0.0], [-2.518, 2.518, 0.0], [-2.518, 6.294, 0.89], [-0.0, 1.259, 0.89], [-0.0, 3.777, 0.89], [-2.518, 1.259, 0.89], [-2.518, 3.777, 0.89], [-1.259, 3.777, 1.78], [-1.259, 6.294, 1.78], [-3.777, 3.777, 1.78], [1.259, 3.777, 1.78], [-1.259, 1.259, 1.78], [-1.259, 5.036, 2.67], [-3.777, 2.518, 2.67], [1.259, 2.518, 2.67], [1.259, 5.036, 2.67], [-1.259, 2.518, 2.67], [-0.0, 2.518, 3.561], [-0.0, 5.036, 3.561], [-2.518, 2.518, 3.561], [-2.518, 5.036, 3.561], [0.0, 0.0, 3.561], [-0.004, 3.774, 4.45], [-2.512, 6.287, 4.448], [-2.525, 3.778, 4.45], [-0.007, 1.269, 4.462], [-2.518, 1.256, 4.462], [1.271, 3.76, 5.312], [-3.786, 3.789, 5.32], [-1.248, 6.289, 5.357], [-1.269, 3.767, 5.357], [-1.273, 1.26, 5.364], [-3.797, 2.528, 6.206], [1.279, 5.023, 6.209], [1.256, 2.528, 6.217], [-1.227, 4.996, 6.289], [-1.281, 2.53, 6.319], [-2.515, 7.538, 7.065], [0.082, 4.9, 7.101], [0.035, 2.54, 7.118], [-2.614, 2.638, 7.127], [-2.513, 5.051, 7.165], [-2.504, 6.355, 7.951], [-2.88, 3.819, 8.005], [0.134, 5.444, 8.397], [0.165, 1.274, 8.542], [0.553, 3.617, 8.707], [-3.144, 1.966, 8.874], [-3.056, 4.169, 9.958], [-2.512, 6.51, 9.947], [-1.15, 2.764, 10.032], [0.695, 5.517, 10.145], [0.03, 1.044, 11.236], [0.739, 3.4, 11.305], [-1.327, 4.834, 11.272], [-3.067, 2.142, 11.355], [-3.271, 4.176, 12.626], [0.524, 5.417, 12.616], [-1.146, 2.752, 12.437], [-2.402, 6.561, 12.462], [0.865, 3.443, 13.93], [-2.894, 2.196, 13.936], [-1.427, 4.763, 13.88], [-0.171, 1.01, 13.9], [-2.246, 6.599, 15.177], [-0.984, 2.829, 15.208], [0.403, 5.39, 15.186], [-3.363, 4.132, 15.197], [-0.257, 0.956, 16.526], [-1.515, 4.762, 16.513], [-2.871, 2.192, 16.531], [0.928, 3.476, 16.545], [-3.439, 4.111, 17.826], [0.374, 5.38, 17.864], [-0.955, 2.834, 17.825], [-2.202, 6.614, 17.867]]}, "structure_relaxed_in_r2scan": {"lattice_angstrom": [[2.518, 5.035, 0.0], [-5.035, 2.518, 0.0], [0.276, -3.017, 32.652]], "species": ["Fe", "Fe", "Fe", "Fe", "Fe", "Si", "Si", "Fe", "Fe", "Fe", "Fe", "Fe", "C", "C", "C", "C", "C", "C", "C", "C", "C", "C", "C", "C", "C", "C", "C", "C", "C", "C", "C", "C", "C", "C", "C", "C", "C", "C", "C", "C", "C", "C", "C", "C", "C", "C", "C", "C", "C", "C", "C", "C", "C", "C", "C", "C", "C", "C", "C", "C", "C", "C", "C", "C", "C", "C", "C", "C", "C", "C", "C", "C", "C", "C", "C", "C", "C", "C", "C", "C", "C", "C", "C", "C", "C", "C", "C", "C", "C", "C", "C", "C", "C", "C", "C", "C", "C", "C", "C", "C", "C", "C", "C", "C", "C", "C", "Fe", "Fe", "Fe", "Fe", "Si", "Si", "Fe", "Fe", "Fe", "Fe", "Fe", "Si", "Si", "Fe", "Fe", "Fe", "Fe", "Fe", "Fe", "Si", "Si", "Fe", "Fe", "Fe", "Fe", "Fe", "Fe", "Si", "Si", "Fe", "Fe"], "cartesian_positions_angstrom": [[-4.432, 2.751, -12.643], [-3.159, 5.276, -12.654], [-1.898, 1.512, -12.683], [-0.64, 4.031, -12.677], [-2.524, 3.388, -11.282], [-0.008, 2.172, -11.34], [-1.213, 5.896, -11.284], [1.212, 4.678, -11.291], [-4.334, 2.774, -9.847], [-3.155, 5.231, -9.761], [-1.71, 1.608, -9.56], [-0.762, 4.013, -9.802], [1.241, 4.54, -9.282], [-1.233, 2.92, -7.945], [1.242, 5.068, -7.985], [-1.236, 4.537, -7.952], [-3.792, 2.975, -7.93], [-3.775, 4.564, -7.936], [-2.505, 4.935, -7.151], [0.012, 2.512, -7.133], [-2.526, 2.595, -7.139], [-0.019, 0.062, -7.144], [0.004, 4.997, -7.15], [-2.5, 6.279, -6.302], [-2.544, 1.268, -6.288], [0.063, 3.758, -6.212], [-0.052, 1.273, -6.203], [-2.516, 3.769, -6.153], [-1.261, 6.293, -5.379], [1.286, 3.772, -5.352], [-1.283, 1.264, -5.346], [-1.244, 3.767, -5.32], [-3.788, 3.785, -5.312], [1.26, 5.034, -4.457], [-1.25, 5.034, -4.457], [-3.772, 5.041, -4.441], [-3.787, 2.515, -4.456], [-1.262, 2.513, -4.442], [0.0, 5.036, -3.561], [-2.518, 2.518, -3.561], [-2.518, 5.036, -3.561], [0.0, 0.0, -3.561], [0.0, 2.518, -3.561], [0.0, 6.294, -2.67], [-2.518, 3.777, -2.67], [-2.518, 6.294, -2.67], [0.0, 1.259, -2.67], [0.0, 3.777, -2.67], [1.259, 3.777, -1.78], [-1.259, 1.259, -1.78], [-1.259, 3.777, -1.78], [-1.259, 6.294, -1.78], [-3.777, 3.777, -1.78], [1.259, 5.036, -0.89], [-1.259, 2.518, -0.89], [-1.259, 5.036, -0.89], [-3.777, 2.518, -0.89], [1.259, 2.518, -0.89], [-2.518, 5.036, 0.0], [0.0, 0.0, 0.0], [0.0, 2.518, 0.0], [0.0, 5.036, 0.0], [-2.518, 2.518, 0.0], [-2.518, 6.294, 0.89], [0.0, 1.259, 0.89], [0.0, 3.777, 0.89], [-2.518, 1.259, 0.89], [-2.518, 3.777, 0.89], [-1.259, 3.777, 1.78], [-1.259, 6.294, 1.78], [-3.777, 3.777, 1.78], [1.259, 3.777, 1.78], [-1.259, 1.259, 1.78], [-1.259, 5.036, 2.67], [-3.777, 2.518, 2.67], [1.259, 2.518, 2.67], [1.259, 5.036, 2.67], [-1.259, 2.518, 2.67], [0.0, 2.518, 3.561], [0.0, 5.036, 3.561], [-2.518, 2.518, 3.561], [-2.518, 5.036, 3.561], [0.0, 0.0, 3.561], [-0.003, 3.772, 4.45], [-2.515, 6.282, 4.45], [-2.515, 3.781, 4.453], [-0.003, 1.27, 4.449], [-2.516, 1.259, 4.454], [1.264, 3.763, 5.325], [-3.779, 3.787, 5.332], [-1.254, 6.293, 5.348], [-1.258, 3.784, 5.351], [-1.263, 1.261, 5.341], [-3.803, 2.531, 6.211], [1.272, 5.012, 6.196], [1.246, 2.516, 6.255], [-1.232, 5.03, 6.274], [-1.266, 2.526, 6.264], [-2.535, 7.53, 7.076], [0.064, 4.979, 7.078], [-0.014, 2.506, 7.128], [-2.571, 2.674, 7.061], [-2.476, 5.07, 7.218], [-2.505, 6.373, 8.035], [-2.657, 3.795, 7.95], [0.304, 5.645, 8.298], [-0.33, 1.212, 8.604], [0.474, 3.678, 8.635], [-2.938, 2.211, 8.894], [-3.487, 4.229, 10.076], [-2.363, 6.555, 10.048], [-1.035, 2.927, 10.273], [0.202, 5.404, 10.278], [-0.329, 0.979, 11.491], [0.898, 3.521, 11.548], [-1.669, 4.801, 11.601], [-2.959, 2.299, 11.564], [-3.536, 4.181, 12.945], [0.268, 5.401, 12.932], [-0.997, 2.877, 12.946], [-2.291, 6.673, 12.986], [0.864, 3.521, 14.391], [-2.895, 2.261, 14.335], [-1.634, 4.771, 14.37], [-0.382, 1.01, 14.361], [-2.261, 6.682, 15.767], [-1.02, 2.874, 15.775], [0.25, 5.423, 15.762], [-3.527, 4.136, 15.761], [-0.381, 1.002, 17.169], [-1.64, 4.779, 17.147], [-2.896, 2.26, 17.167], [0.882, 3.524, 17.144], [-3.527, 4.143, 18.578], [0.237, 5.406, 18.596], [-1.008, 2.9, 18.569], [-2.261, 6.661, 18.569]]}}], "notes_on_the_results": {"notes": ["in the cell the relaxation counts as settled only because its last two steps gained under 0.03 eV, so its energy could fall further", "the search could add or remove atoms at the chemical potentials given, as if from a reservoir, and the interface energy includes what that gained; had the two crystals been their only source, with pure elements left over, the same cells would give 4.73 J/m², or less if those elements reacted in turn", "the learned potential has no spin; in r²SCAN the moments were started parallel, and some may have turned over; no other start was tried, though another order may lie lower, and the real crystal may be antiferromagnetic or nonmagnetic"]}, "run_times": ["structure search with the learned potential PET-MAD (137 atoms): 952 s on 16 vCPUs (AMD EPYC).", "r²SCAN relaxation in our DFT code (137 atoms): 1,103 s on 16 vCPUs (Intel Xeon).", "r²SCAN relaxation of a contact's cell in our DFT code (137 atoms): 142 s on 32 vCPUs (AMD EPYC).", "r²SCAN single point of a contact's cell in our DFT code (137 atoms): 197 s on 60 vCPUs (AMD EPYC).", "r²SCAN single point of the bulk semiconductor in our DFT code (2 atoms): 8 s on 16 vCPUs (Intel Xeon).", "r²SCAN single points of the bulk references in our DFT code, 2 runs (2 to 4 atoms): 8 to 18 s each on 8 vCPUs (Intel Xeon).", "r²SCAN single points of the bulk references in our DFT code, 2 runs (1 to 2 atoms): 3 to 4 s each on 16 vCPUs (AMD EPYC).", "r²SCAN relaxation of the bulk contact, strained and unstrained, in our DFT code (4 atoms): 82 s on 4 vCPUs (AMD EPYC)."]}